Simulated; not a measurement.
{"formula": "Ca2CuZn2As3", "space_group": "P6_3/mmc", "property": "refractive index and optical absorption", "method": {"name": "r²SCAN by independent particles, moved to HSE06's gap, without excitons, local fields, phonons or spin–orbit coupling", "program": "dft", "known_error": "In our tests on 54 crystals with direct gaps over 1.2 eV, it missed the refractive index measured below the gap by 3% on average, while Abbe numbers were about a quarter too high, and absorption near the edge was often only half the measured."}, "notes": ["The onsets share the error of HSE06's gap. In our tests on 80 compounds of Cu or Ag, HSE06 missed the measured gap by 0.35 eV on average, and was usually too narrow."], "caution": "Some of these results are doubtful; see the notes after them.", "structure": {"cell": {"a": 4.153, "c": 21.88}, "sites": [["Ca", "4e", 0, 0, 0.1595], ["Cu", "2c", "1/3", "2/3", 0.25], ["Zn", "4f", "1/3", "2/3", 0.542], ["As", "2d", "1/3", "2/3", 0.75], ["As", "4f", "1/3", "2/3", 0.0766]], "relaxed_in": "r²SCAN", "starting_structure": "a calculated one, made by putting other elements into a structure from the Materials Project or the Crystallography Open Database and relaxing it with the learned potential PET-OMat"}, "values": {"refractive_index_at_long_wavelengths": 3.25, "electronic_permittivity": 10.5, "refractive_index_at_589_nm": 3.87, "refractive_index_at_589_nm_by_polarisation": {"across c": 3.96, "along c": 3.69}, "birefringence_at_long_wavelengths": 0.143, "birefringence_at_589_nm": 0.265, "abbe_number": null, "onset_of_direct_absorption_at_1_per_μm_eV": 1.89, "onset_above_band_gap_eV": 1.06, "onset_of_direct_absorption_at_10_per_μm_eV": 2.53, "direct_absorption_at_589_nm_per_μm": 4.9, "efficiency_of_an_ideal_solar_cell_0.5_μm_thick_by_direct_absorption_percent": 12.0}, "ground_state": {"method": "r²SCAN", "program": "dft", "energy_above_hull_meV_per_atom": 0, "magnetic_order": "none"}, "notes_on_the_results": {"notes": ["Every transition is moved up by 0.46 eV, which makes the least direct gap 0.83 eV, as in HSE06. That is also its band gap.", "The transition across r²SCAN's least direct gap, at Γ, is forbidden or nearly so: its Kane energy 2|p|²/m is under 0.01 eV. The first transition at that point whose mean Kane energy is 1 eV or more lies 0.74 eV higher.", "Direct absorption that is under 1 per μm, but can still matter in a thick piece, begins at the least direct gap of 0.83 eV.", "Some polarisation reaches 1 per μm at 1.66 eV, and at 2.47 eV all of them do, a spread of 0.81 eV. By axis, it is first reached at 1.66 eV across c and 2.47 eV along c.", "Up to 8 eV, the mean ε₂, smoothed, has peaks of 21 at 3.2 eV and 18 at 4.2 eV.", "Light of 589 nm lies above the direct gap, so the index there is the real part of a complex one, which we haven't tested and which can change fast with the wavelength. The mean index rises by 0.6343 from 656 to 486 nm, for an Abbe number of 4.5, which doesn't count, since the crystal absorbs at or near those wavelengths.", "Sunlight (AM1.5G) offers 52.9 mA/cm² above the band gap of 0.83 eV, of which a film 500 nm thick on a mirror, with no reflection at its front, absorbs 24.8. With only the radiative loss of a perfect absorber with that gap, a film's efficiency would be 12.0%. That is as uncertain as the absorption near the edge.", "The shift exceeds the gap that it corrects, so the strength of the absorption near the edge is uncertain.", "The remaining notes are on the crystal's structure and ground state.", "In r²SCAN, a gap as narrow as this crystal's is often half the real one, or less."]}, "run_times": {"this_property": ["HSE06 single point with band energies (16 atoms, 98 k-points, bands at 3 k-points): 1.8 min on 16 vCPUs (AMD EPYC).", "r²SCAN single point with independent-particle optics, 2 runs (16 atoms, 162 k-points): 40 s (1 k-point for the optics, 40 empty bands) and 15 min (83 empty bands) on 4 vCPUs (AMD EPYC).", "Together these used 92 vCPU-minutes."]}}